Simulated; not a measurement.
{"formula": "Sr2Pt", "space_group": "Fm-3m", "property": "Bader charges", "method": {"name": "r²SCAN, with Bader's analysis of the density", "program": "our DFT code", "known_error": "In our tests on over 100 crystals, our DFT code's and VASP's mean charges of an element differed by 0.01 e in the median, and by about 0.3 e at most, in perchlorates, where our DFT code's match a calculation with all the electrons."}, "notes": ["A Bader charge is not an oxidation state: in a salt it's usually smaller, and in an alloy it also counts how the atoms share the space.", "Our own script averages the atoms' charges, and gives any maximum of the density on a bond between two like atoms of a non-metal or metalloid to those atoms.", "Electrons between the atoms, as in an electride, count as an atom's unless the density has a maximum there.", "The values leave out spin–orbit coupling.", "The remaining notes are on the crystal's structure and ground state.", "The ground state's two gaps alone don't show whether spin–orbit coupling has inverted the bands."], "values": {"mean_charges_e": {"Sr": 1.21, "Pt": -2.42}, "mean_basin_volumes_Å3": {"Sr": 23.5, "Pt": 52.3}}, "structure": {"cell": {"a": 7.352}, "sites": [["Sr", "8c", 0.25, 0.25, 0.25], ["Pt", "4a", 0, 0, 0]], "relaxed_in": "r²SCAN", "starting_structure": "a calculated one from the Alexandria database"}, "ground_state": {"method": "r²SCAN", "program": "our DFT code", "energy_above_hull_meV_per_atom": 0, "magnetic_order": "none"}, "run_times": {"this_property": ["Our DFT code, r²SCAN single point with Bader charges (3 atoms, 13×13×13 k-mesh): 7 s on 4 vCPUs (AMD EPYC)."]}}